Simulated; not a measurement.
{"material": "amorphous P₀.₈Mg₀.₂O₂.₂ on monolayer MoS₂", "family": "amorphous insulators on monolayer channels", "design": {"channel": "MoS2", "host": "P", "guest": "Mg", "share": 0.2, "nitrogen": 0}, "what": "one periodic stack of amorphous P₀.₈Mg₀.₂O₂.₂ and monolayer MoS₂, with two interfaces", "formula": "Mg8Mo12H8O92P32S24", "method": "A stack is periodic, with one perfect trigonal prismatic sheet of 12 formula units between the two faces of a film of the insulator. The film was melted and quenched alone by the learned potential PET-MAD, with every mass set to 25 u, and four hydrogens on each face, which extra anions balance (two H₂O in an oxide). Restraints kept it within 21 Å, the anions apart, and each hydrogen on an anion near its face. That potential, with D3's dispersion, laid the sheet on the film and set the stack's height. Then r²SCAN+rVV10 relaxed its atoms for up to about eight steps at Γ, and r²SCAN at one other k-point lined up the sheet and the film's middle by the potentials at their atoms. The insulator's edges are medians over 5 cells of the glass alone, which PET-MAD quenched and r²SCAN relaxed. They are from PBE0 with 1/ε∞ of exact exchange, in one snapshot of PET-MAD's zero-point and 300 K vibrations. The sheet is cut from the 2H crystal, as r²SCAN+rVV10 relaxes that. Its edges are the free sheet's in HSE06, each moved as spin–orbit coupling moves r²SCAN's. The code is our DFT code, but for the crystal, the spin–orbit shifts and the glass's ε∞, which are VASP's.", "check_against_measurements": {"summary": "This method failed its check, against 20 barriers for holes by photoemission on MoS₂ and WS₂ of one or more layers. A change of insulator was 1.31 eV off (root mean square), where 0.5 was allowed and predicting no change gives 1.28. The values were 1.0 eV off, and the worst, one each of TiO₂ and ZnO, 2.5 eV. Three changes of channel on silica were 0.95 eV off, against 0.57. Six conduction edges by internal photoemission were from 0.4 eV too low to 1.4 eV too high. These figures are from before hydrogen was tethered to the anions in the melt. The channel's gap, which the barrier for electrons subtracts, is unchecked, as are the density, the permittivity and the bonds.", "properties": {}}, "caveats": ["The barriers rest on the dipoles of the film's faces, which the potential and the assumed amount of hydrogen set, and the standard errors leave that out. The potential feels no long-range field, and nothing keeps a film unpolarised. So a stack's barriers are for the film's middle, between faces whose own can differ by 2 eV. An insulator that is grown on a sheet may meet it quite differently, and its screening of the sheet's gap isn't included.", "A stack has a gap if r²SCAN gives it over 0.3 eV at its one k-point. The others are averaged in, and the mean is unsound if they are the majority.", "By our own rule, a cell is partly crystallised if its cations' strongest Bragg peak is over half a perfect crystal's. Glassy ones have 0.15 to 0.4 of it, and some lie between.", "The hybrid's gaps of these glasses can miss those of real films by about 2 eV either way. Silica's is 9.9 eV against a measured 8.9 (Afanas'ev and Stesmans, 2000).", "The quick quench leaves defects in some films, such as molecules of water, or silicon with under four anions."], "this_stack": {"electron_barrier_ev": 1.103, "hole_barrier_ev": 5.98, "r2scan_gap_at_one_k_point_ev": 2.124}, "mean_of_all_stacks": {"electron_barrier_ev": 2.869, "hole_barrier_ev": 4.214, "percent_with_a_gap": 75.0}, "partly_crystallised": false, "strongest_bragg_peak_of_the_cations": 0.216, "closest_pair_across_without_hydrogen": {"atoms": "S–O", "angstrom": 2.97}, "hydrogens_on_no_anion": 0, "oxygens_with_two_or_more_hydrogens": 1, "quench_ps": 15.0, "structure_from_learned_potential": {"lattice_angstrom": [[11.0, 0.0, 0.0], [-5.5, 9.526, 0.0], [0.0, 0.0, 27.713]], "sites_fractional": [["Mo", 0.171, 0.6539, 0.055], ["S", 0.8389, 0.3225, 0.9995], ["S", 0.839, 0.321, 0.1108], ["Mo", 0.3378, 0.9886, 0.0559], ["S", 0.004, 0.6558, 0.9994], ["S", 0.0049, 0.6538, 0.1112], ["Mo", 0.1715, 0.1549, 0.0561], ["S", 0.8373, 0.8213, 0.0003], ["S", 0.8379, 0.8218, 0.1123], ["Mo", 0.3378, 0.4882, 0.0559], ["S", 0.0056, 0.1537, 0.9998], ["S", 0.0049, 0.1556, 0.112], ["Mo", 0.5047, 0.8209, 0.0556], ["S", 0.1725, 0.4879, 0.9993], ["S", 0.1712, 0.4887, 0.1116], ["Mo", 0.5046, 0.3217, 0.056], ["S", 0.1712, 0.9887, 0.9999], ["S", 0.1716, 0.9889, 0.1121], ["Mo", 0.6703, 0.6544, 0.056], ["S", 0.3378, 0.3216, 1.0], ["S", 0.3378, 0.322, 0.1121], ["Mo", 0.8381, 0.9882, 0.056], ["S", 0.5036, 0.6538, 0.9999], ["S", 0.5039, 0.6549, 0.1121], ["Mo", 0.6714, 0.1548, 0.0554], ["S", 0.3384, 0.8222, 0.9994], ["S", 0.3372, 0.8205, 0.111], ["Mo", 0.8377, 0.488, 0.0555], ["S", 0.5039, 0.155, 0.9998], ["S", 0.5055, 0.1553, 0.1121], ["Mo", 0.0048, 0.8218, 0.0561], ["S", 0.6705, 0.4883, 0.9996], ["S", 0.6716, 0.4888, 0.1119], ["Mo", 0.0058, 0.3215, 0.0553], ["S", 0.6716, 0.9878, 0.9995], ["S", 0.6712, 0.9887, 0.1117], ["O", 0.9169, 0.3301, 0.5099], ["Mg", 0.9682, 0.7928, 0.3688], ["O", 0.6333, 0.5221, 0.5187], ["O", 0.5105, 0.7357, 0.4257], ["O", 0.3697, 0.877, 0.2939], ["P", 0.6614, 0.4578, 0.3771], ["P", 0.3576, 0.4241, 0.7166], ["O", 0.9377, 0.1395, 0.5536], ["O", 0.2765, 0.901, 0.2138], ["O", 0.9249, 0.8616, 0.5953], ["O", 0.6824, 0.651, 0.5938], ["P", 0.7795, 0.2553, 0.8759], ["O", 0.3508, 0.2136, 0.3906], ["O", 0.3967, 0.5884, 0.5009], ["O", 0.2638, 0.9993, 0.7164], ["P", 0.8026, 0.7568, 0.6285], ["O", 0.4986, 0.8002, 0.6458], ["O", 0.6846, 0.0084, 0.6893], ["P", 0.5884, 0.0756, 0.6973], ["O", 0.1131, 0.0136, 0.358], ["O", 0.0364, 0.1475, 0.7271], ["O", 0.251, 0.7621, 0.6973], ["O", 0.4816, 0.8598, 0.2165], ["P", 0.8816, 0.2356, 0.5573], ["O", 0.309, 0.4292, 0.4008], ["O", 0.1294, 0.7601, 0.503], ["O", 0.4388, 0.4814, 0.5751], ["O", 0.7502, 0.1191, 0.3363], ["P", 0.3359, 0.8151, 0.2379], ["O", 0.7774, 0.6862, 0.2469], ["O", 0.897, 0.8327, 0.8903], ["P", 0.102, 0.7458, 0.7975], ["P", 0.9632, 0.6638, 0.5115], ["P", 0.9301, 0.7087, 0.2553], ["O", 0.9269, 0.32, 0.7619], ["O", 0.0369, 0.0059, 0.4776], ["O", 0.9584, 0.1088, 0.8261], ["Mg", 0.5624, 0.1825, 0.588], ["O", 0.1157, 0.5964, 0.8928], ["O", 0.7386, 0.93, 0.8711], ["O", 0.7705, 0.8865, 0.4916], ["O", 0.2846, 0.2617, 0.6903], ["O", 0.6649, 0.2559, 0.901], ["P", 0.7495, 0.7794, 0.8676], ["P", 0.5865, 0.4991, 0.5731], ["O", 0.64, 0.3145, 0.3727], ["O", 0.5346, 0.1061, 0.653], ["O", 0.3357, 0.0843, 0.3098], ["O", 0.5996, 0.0774, 0.4608], ["O", 0.8584, 0.47, 0.7099], ["P", 0.8885, 0.8884, 0.466], ["O", 0.8436, 0.3166, 0.4247], ["O", 0.8889, 0.5487, 0.2663], ["Mg", 0.5964, 0.6345, 0.7719], ["O", 0.8926, 0.7403, 0.4928], ["O", 0.7417, 0.3706, 0.1998], ["Mg", 0.0722, 0.275, 0.7833], ["O", 0.0797, 0.7856, 0.8466], ["Mg", 0.0109, 0.6744, 0.687], ["O", 0.839, 0.6875, 0.6663], ["O", 0.8918, 0.4056, 0.8564], ["O", 0.74, 0.1424, 0.8322], ["P", 0.4412, 0.0254, 0.3167], ["O", 0.1164, 0.836, 0.633], ["O", 0.8666, 0.1868, 0.9003], ["O", 0.3376, 0.9394, 0.46], ["O", 0.4514, 0.5981, 0.8226], ["P", 0.846, 0.3338, 0.7219], ["O", 0.6839, 0.2111, 0.7276], ["P", 0.0894, 0.9448, 0.6133], ["O", 0.6354, 0.4818, 0.4344], ["O", 0.5664, 0.1293, 0.2844], ["O", 0.7022, 0.3479, 0.4931], ["P", 0.62, 0.8426, 0.6783], ["P", 0.4227, 0.715, 0.4669], ["O", 0.0765, 0.0344, 0.6576], ["O", 0.2411, 0.6626, 0.2408], ["O", 0.0823, 0.5878, 0.8032], ["P", 0.3162, 0.497, 0.5473], ["P", 0.0601, 0.4961, 0.8491], ["P", 0.5893, 0.3955, 0.4814], ["O", 0.2546, 0.4037, 0.7564], ["O", 0.0157, 0.7373, 0.755], ["O", 0.0019, 0.4528, 0.2119], ["Mg", 0.669, 0.1531, 0.3943], ["O", 0.8715, 0.8426, 0.4144], ["P", 0.85, 0.3808, 0.4713], ["P", 0.835, 0.0809, 0.8548], ["O", 0.447, 0.2812, 0.4889], ["P", 0.0225, 0.3613, 0.6452], ["O", 0.826, 0.3073, 0.2763], ["O", 0.9267, 0.5998, 0.5594], ["P", 0.3019, 0.8935, 0.7278], ["O", 0.2734, 0.2723, 0.3242], ["O", 0.2771, 0.5771, 0.5807], ["O", 0.5936, 0.3812, 0.5956], ["O", 0.7233, 0.0546, 0.2452], ["O", 0.8813, 0.2733, 0.6729], ["O", 0.7487, 0.856, 0.6468], ["O", 0.4729, 0.0205, 0.3679], ["O", 0.1018, 0.5056, 0.6644], ["O", 0.0162, 0.7637, 0.2104], ["O", 0.7892, 0.5854, 0.3624], ["P", 0.8583, 0.4186, 0.2337], ["O", 0.1217, 0.7777, 0.4106], ["O", 0.4668, 0.8408, 0.5043], ["P", 0.2525, 0.1264, 0.346], ["O", 0.2646, 0.8375, 0.7831], ["Mg", 0.3053, 0.6461, 0.6511], ["O", 0.3617, 0.5163, 0.6761], ["O", 0.9838, 0.3652, 0.5922], ["O", 0.6092, 0.769, 0.7239], ["P", 0.2079, 0.7903, 0.4526], ["O", 0.0937, 0.2682, 0.6451], ["O", 0.119, 0.4025, 0.8431], ["Mg", 0.1081, 0.1435, 0.5269], ["P", 0.7258, 0.1445, 0.2854], ["O", 0.459, 0.0456, 0.5386], ["P", 0.1237, 0.1747, 0.684], ["O", 0.4995, 0.4581, 0.7353], ["O", 0.6291, 0.6812, 0.8975], ["O", 0.7501, 0.7487, 0.8148], ["O", 0.9968, 0.7871, 0.3005], ["O", 0.5226, 0.454, 0.3542], ["O", 0.4741, 0.9699, 0.7326], ["O", 0.736, 0.1852, 0.5731], ["O", 0.1709, 0.0465, 0.5747], ["O", 0.9371, 0.544, 0.4701], ["P", 0.3657, 0.3615, 0.3712], ["P", 0.4786, 0.9898, 0.4924], ["O", 0.2131, 0.3529, 0.5314], ["O", 0.2656, 0.6839, 0.4525], ["H", 0.166, 0.8458, 0.2129], ["H", 0.7795, 0.764, 0.2301], ["H", 0.5751, 0.94, 0.2286], ["H", 0.0912, 0.533, 0.2254], ["H", 0.3565, 0.5206, 0.8203], ["H", 0.9653, 0.8216, 0.8698], ["H", 0.487, 0.6106, 0.856], ["H", 0.1085, 0.6822, 0.886]]}, "structure_after_r2scan": {"lattice_angstrom": [[11.0, 0.0, 0.0], [-5.5, 9.526, 0.0], [0.0, 0.0, 27.713]], "sites_fractional": [["Mo", 0.1404, 0.6062, 0.054], ["S", 0.808, 0.2745, 0.999], ["S", 0.8078, 0.2731, 0.1107], ["Mo", 0.3076, 0.9403, 0.0545], ["S", 0.9732, 0.607, 0.9981], ["S", 0.9742, 0.6063, 0.1107], ["Mo", 0.1409, 0.1066, 0.0543], ["S", 0.8076, 0.7734, 0.9988], ["S", 0.807, 0.7731, 0.1111], ["Mo", 0.3076, 0.4403, 0.0542], ["S", 0.9741, 0.1061, 0.9981], ["S", 0.9745, 0.1068, 0.1109], ["Mo", 0.4742, 0.7733, 0.0541], ["S", 0.1406, 0.4395, 0.9978], ["S", 0.1414, 0.4403, 0.1105], ["Mo", 0.4743, 0.2736, 0.0543], ["S", 0.1407, 0.9397, 0.9981], ["S", 0.1413, 0.9407, 0.1108], ["Mo", 0.6401, 0.6067, 0.0543], ["S", 0.3076, 0.2733, 0.9979], ["S", 0.3077, 0.2737, 0.1106], ["Mo", 0.8075, 0.9402, 0.0546], ["S", 0.4738, 0.6066, 0.9978], ["S", 0.4737, 0.607, 0.1107], ["Mo", 0.6407, 0.1066, 0.0545], ["S", 0.3074, 0.7739, 0.9979], ["S", 0.3071, 0.7724, 0.1103], ["Mo", 0.8069, 0.4404, 0.0547], ["S", 0.4742, 0.1067, 0.9981], ["S", 0.4744, 0.107, 0.1109], ["Mo", 0.9743, 0.7736, 0.0548], ["S", 0.6407, 0.4406, 0.9979], ["S", 0.6398, 0.4405, 0.1106], ["Mo", 0.9746, 0.2733, 0.0545], ["S", 0.6414, 0.9405, 0.9979], ["S", 0.6404, 0.9398, 0.1107], ["O", 0.9174, 0.3316, 0.5071], ["Mg", 0.9635, 0.7913, 0.3703], ["O", 0.6439, 0.5358, 0.5182], ["O", 0.5291, 0.7479, 0.4253], ["O", 0.3568, 0.875, 0.2959], ["P", 0.652, 0.4605, 0.3757], ["P", 0.3732, 0.4484, 0.7141], ["O", 0.9522, 0.1529, 0.5521], ["O", 0.273, 0.8963, 0.2139], ["O", 0.9402, 0.884, 0.5954], ["O", 0.7043, 0.6672, 0.5931], ["P", 0.7969, 0.2824, 0.8747], ["O", 0.3443, 0.2101, 0.3937], ["O", 0.41, 0.6014, 0.5], ["O", 0.2784, 0.0223, 0.7148], ["P", 0.8174, 0.7793, 0.6282], ["O", 0.5095, 0.8245, 0.6451], ["O", 0.698, 0.0285, 0.6891], ["P", 0.6029, 0.0972, 0.6973], ["O", 0.1049, 0.0106, 0.3625], ["O", 0.0521, 0.1698, 0.7261], ["O", 0.2646, 0.7836, 0.6976], ["O", 0.4707, 0.8425, 0.2212], ["P", 0.8924, 0.2456, 0.5562], ["O", 0.3009, 0.4223, 0.4088], ["O", 0.1429, 0.7511, 0.5056], ["O", 0.4579, 0.5084, 0.5758], ["O", 0.7374, 0.1123, 0.3358], ["P", 0.3251, 0.8072, 0.2396], ["O", 0.7887, 0.7008, 0.256], ["O", 0.914, 0.8677, 0.8884], ["P", 0.115, 0.7702, 0.7979], ["P", 0.9775, 0.6658, 0.5161], ["P", 0.9364, 0.7094, 0.2588], ["O", 0.9471, 0.347, 0.7594], ["O", 0.0381, 0.0149, 0.4785], ["O", 0.9774, 0.1354, 0.8251], ["Mg", 0.5773, 0.1993, 0.5871], ["O", 0.1428, 0.6173, 0.8935], ["O", 0.7521, 0.9564, 0.8669], ["O", 0.7749, 0.8781, 0.4996], ["O", 0.3008, 0.2849, 0.6883], ["O", 0.679, 0.2838, 0.8967], ["P", 0.7669, 0.8084, 0.8653], ["P", 0.6016, 0.5173, 0.573], ["O", 0.631, 0.318, 0.3696], ["O", 0.5501, 0.1283, 0.6529], ["O", 0.3252, 0.0854, 0.3116], ["O", 0.6025, 0.0869, 0.4591], ["O", 0.8707, 0.4914, 0.7078], ["P", 0.8931, 0.8864, 0.472], ["O", 0.8357, 0.3286, 0.4233], ["O", 0.8954, 0.549, 0.2693], ["Mg", 0.6109, 0.6554, 0.772], ["O", 0.9183, 0.7572, 0.5033], ["O", 0.7372, 0.379, 0.2027], ["Mg", 0.0904, 0.2996, 0.7827], ["O", 0.0924, 0.8122, 0.8461], ["Mg", 0.0243, 0.6963, 0.6874], ["O", 0.855, 0.7153, 0.6676], ["O", 0.9142, 0.4339, 0.8567], ["O", 0.762, 0.1728, 0.8299], ["P", 0.4304, 0.0233, 0.3175], ["O", 0.1318, 0.8575, 0.6322], ["O", 0.8825, 0.212, 0.8989], ["O", 0.3398, 0.9451, 0.4627], ["O", 0.4692, 0.6141, 0.8234], ["P", 0.8621, 0.3569, 0.7202], ["O", 0.7007, 0.2329, 0.727], ["P", 0.1049, 0.9665, 0.6127], ["O", 0.6374, 0.4821, 0.4347], ["O", 0.5543, 0.1267, 0.2852], ["O", 0.7019, 0.3526, 0.4959], ["P", 0.6313, 0.8632, 0.677], ["P", 0.4386, 0.7276, 0.4656], ["O", 0.0937, 0.0587, 0.6561], ["O", 0.2261, 0.6564, 0.2452], ["O", 0.1004, 0.6153, 0.8037], ["P", 0.3317, 0.5159, 0.5476], ["P", 0.081, 0.5223, 0.849], ["P", 0.5916, 0.4035, 0.4827], ["O", 0.2688, 0.4287, 0.753], ["O", 0.0298, 0.7591, 0.7547], ["O", 0.9945, 0.4413, 0.2141], ["Mg", 0.6618, 0.1599, 0.3915], ["O", 0.8697, 0.8262, 0.4222], ["P", 0.847, 0.3866, 0.4713], ["P", 0.8531, 0.1083, 0.8532], ["O", 0.4487, 0.293, 0.4924], ["P", 0.0356, 0.3811, 0.6426], ["O", 0.8151, 0.3036, 0.2779], ["O", 0.9424, 0.5969, 0.5632], ["P", 0.3146, 0.9159, 0.7277], ["O", 0.2589, 0.2699, 0.3298], ["O", 0.2917, 0.5988, 0.579], ["O", 0.6043, 0.3968, 0.5952], ["O", 0.711, 0.0533, 0.2442], ["O", 0.8951, 0.295, 0.6709], ["O", 0.7565, 0.8743, 0.6439], ["O", 0.4623, 0.0222, 0.3692], ["O", 0.1143, 0.5269, 0.6606], ["O", 0.014, 0.7614, 0.2124], ["O", 0.7767, 0.5902, 0.3606], ["P", 0.8548, 0.4183, 0.2353], ["O", 0.123, 0.7802, 0.414], ["O", 0.4789, 0.8523, 0.5032], ["P", 0.2432, 0.1234, 0.349], ["O", 0.2782, 0.864, 0.7828], ["Mg", 0.3176, 0.6686, 0.6498], ["O", 0.377, 0.5388, 0.673], ["O", 0.9966, 0.3789, 0.5892], ["O", 0.6218, 0.7879, 0.722], ["P", 0.2157, 0.7934, 0.4538], ["O", 0.1089, 0.2903, 0.6439], ["O", 0.1403, 0.4301, 0.8405], ["Mg", 0.1249, 0.1611, 0.5249], ["P", 0.7149, 0.1413, 0.2848], ["O", 0.4718, 0.0566, 0.5391], ["P", 0.1398, 0.1979, 0.6831], ["O", 0.5148, 0.4823, 0.7328], ["O", 0.646, 0.7086, 0.8945], ["O", 0.7686, 0.7757, 0.8125], ["O", 0.0102, 0.7841, 0.3041], ["O", 0.5088, 0.455, 0.3576], ["O", 0.4881, 0.993, 0.7325], ["O", 0.7482, 0.1942, 0.5739], ["O", 0.1861, 0.0655, 0.5734], ["O", 0.9343, 0.5499, 0.4722], ["P", 0.354, 0.3572, 0.3762], ["P", 0.4857, 0.9993, 0.4923], ["O", 0.2298, 0.3696, 0.5335], ["O", 0.2825, 0.6955, 0.4497], ["H", 0.1617, 0.8428, 0.2123], ["H", 0.7699, 0.7244, 0.2244], ["H", 0.563, 0.9307, 0.2288], ["H", 0.0839, 0.5248, 0.2259], ["H", 0.3721, 0.5411, 0.8244], ["H", 0.9826, 0.8519, 0.8702], ["H", 0.5117, 0.6364, 0.8564], ["H", 0.1275, 0.698, 0.8944]]}, "definitions": "The barrier for holes is the channel's valence edge less the insulator's, and that for electrons is the insulator's conduction edge less the channel's. By our own rule, the glass's valence edge passes over one filled level for every 20 anions, which in oxides usually puts it 0.2 to 0.7 eV under the highest, and with nitrogen can put it further. Its conduction edge passes over up to as many empty levels that are spread over fewer than ten atoms.", "run_times": ["r²SCAN and HSE06 on the channel in our DFT code, 2 runs (3 to 12 atoms): 8 to 30 s each on 16 vCPUs (AMD EPYC, Intel Xeon).", "melt, quench and vibrations of the glass with PET-MAD, 6 runs (112 atoms): 2,535 to 2,893 s each on 4 vCPUs (AMD EPYC).", "r²SCAN relaxation of the glass in our DFT code, with no result: 626 s on 16 vCPUs (AMD EPYC).", "r²SCAN relaxation of the glass in our DFT code, 5 runs (112 atoms): 201 to 725 s each on 16 vCPUs (AMD EPYC).", "levels of the glass in our DFT code, once with HSE06 and twice with dielectric-dependent PBE0, 5 runs (112 atoms): 288 to 422 s each on 16 vCPUs (AMD EPYC).", "melt and quench of the film with PET-MAD, 16 runs (140 atoms): 1,125 to 2,765 s each on 4 vCPUs (AMD EPYC, Intel Xeon).", "relaxation of the sheet on the film with PET-MAD and D3, 16 runs (176 atoms): 482 to 892 s each on 4 vCPUs (AMD EPYC).", "r²SCAN+rVV10 relaxation of the stack in our DFT code, 16 runs (176 atoms): 70 to 193 s each on 16 vCPUs (AMD EPYC, Intel Xeon)."]}